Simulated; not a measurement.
{"formula": "NaNbO2", "space_group": "P6_3/mmc", "property": "elastic stiffness", "method": {"name": "r²SCAN, from the stresses under strains of about 1% with the atoms relaxed, at 0 K", "program": "dft", "known_error": "In our tests of r²SCAN on semiconductors and insulators without moments, the bulk modulus was typically 6% from the measured one (167 crystals), and the shear modulus 4%, mostly too high (57)."}, "notes": ["The constants are the independent ones, in Voigt's notation, with x along a and y in the plane of a and b.", "The first three moduli are a polycrystal's, as Hill's means of Reuss's and Voigt's bounds, and they give the sound speeds and the Debye temperature. The hydrostatic bulk modulus is a single crystal's, in the limit of zero pressure. The minimum conductivity is Cahill's estimate of what vibrations alone would carry in the same solid fully disordered, at high temperature, and isn't the crystal's.", "An elastically stable crystal can still have unstable vibrations.", "The remaining notes are on the crystal's structure and ground state.", "The gap in r²SCAN is typically 20 to 30% too narrow, by our tests."], "structure": {"cell": {"a": 2.957, "c": 11.507}, "sites": [["Na", "2a", 0, 0, 0], ["Nb", "2c", "1/3", "2/3", 0.25], ["O", "4f", "1/3", "2/3", 0.6367]], "relaxed_in": "r²SCAN", "starting_structure": "a measured one from the Crystallography Open Database"}, "values": {"bulk_modulus_GPa": 163, "shear_modulus_GPa": 112, "young_modulus_GPa": 273, "poisson_ratio": 0.22, "elastically_stable": true, "elastic_constants_GPa": {"C11": 391, "C12": 116, "C13": 56.4, "C33": 267, "C44": 83.7}, "density_g_per_cm3": 5.64, "hydrostatic_bulk_modulus_GPa": 158, "bulk_modulus_bounds_GPa": [158, 167], "shear_modulus_bounds_GPa": [108, 116], "universal_anisotropy_index": 0.4, "bulk_over_shear_modulus": 1.45, "young_moduli_along_x_y_z_GPa": [350, 350, 255], "linear_compressibilities_along_x_y_z_per_TPa": [1.63, 1.63, 3.05], "longitudinal_sound_speed_km_per_s": 7.44, "transverse_sound_speed_km_per_s": 4.46, "mean_sound_speed_km_per_s": 4.93, "debye_temperature_K": 662, "minimum_lattice_thermal_conductivity_W_per_m_K": 1.9}, "ground_state": {"method": "r²SCAN", "program": "dft", "energy_above_hull_meV_per_atom": 0, "magnetic_order": "none"}, "run_times": {"this_property": ["r²SCAN relaxation in a fixed cell for the elastic constants, 3 runs (8 atoms, 300 k-points): from 7 s (1 step) to 9 s (3 steps) on 4 vCPUs (AMD EPYC), summing to 25 s.", "r²SCAN relaxation in a fixed cell for the elastic constants, 2 runs (8 atoms, 300 k-points, 4 steps): 8 to 10 s each on 16 vCPUs (AMD EPYC).", "Together these used 6.5 vCPU-minutes."]}}